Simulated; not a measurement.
{"formula": "MnIn2Cr2S6", "space_group": "C2/m", "property": "orbital make-up of the electronic states", "method": {"name": "r²SCAN, with Löwdin's projections of the states", "program": "our DFT code", "known_error": "In our tests on 61 crystals, our DFT code and VASP agreed within 0.05 eV on a centre and 1 point on a share nine times in ten, but another choice of orbitals often changes a share by 10 to 60% of itself, and typically moves a centre by 0.1 eV, or by 0.3 for an early metal's d and 0.7 for a metal's p."}, "notes": ["Our DFT code projects the states on free atoms' orbitals, made orthogonal by Löwdin's method, and our own script averages over energy, so counts and shares are approximate.", "A shell's centre is the mean energy of the middle 80% of its filled states, over all its element's atoms, and its marks are the means around their 10% and 90% points. Its count includes its share of the bonds, so a formally empty shell has one too.", "Energies are from the Fermi level, and states are counted down to −12 eV, or −17 for In 5s, In 5p, Cr 3d and S 3p. A shell may have gaps between its marks, so its centre is a mean and needn't be a level. Weight in a distant band can pull a mark far out, and the centre too.", "Densities of states are of both spins, and are converged to about 5%, except beside narrow peaks and in dips. Those at the Fermi level are averaged over about 0.1 eV, so beside a steep edge they take in its tail.", "The rest of the states lies in shells that aren't named, such as most elements' outer s, or in no orbital, as between the atoms. Most metals' empty p shells aren't projected on, so their neighbours' counts and shares take in part of that weight.", "These states are calculated without spin–orbit coupling, which would split In 5p.", "The remaining notes are on the crystal's structure and ground state.", "Without a U, r²SCAN can turn an insulating sulfide or selenide with moments into a metal, as r²SCAN did GaV₄S₈ in our tests, though most such metals had no gap in HSE06 either.", "r²SCAN can give a metal moments that are too large, or that the real one lacks, and can choose the wrong order."], "caution": "The crystal's structure or ground state is in some doubt; see the notes after the results.", "values": {"filled_shells": {"Mn 3d": {"electrons_per_atom": 5.3, "centre_eV": -3.67, "lower_mark_eV": -5.2, "upper_mark_eV": -1.7}, "In 5s": {"electrons_per_atom": 1.2, "centre_eV": -5.28, "lower_mark_eV": -11.4, "upper_mark_eV": -0.5}, "In 5p": {"electrons_per_atom": 1.4, "centre_eV": null, "lower_mark_eV": null, "upper_mark_eV": -3.1}, "Cr 3d": {"electrons_per_atom": 4.7, "centre_eV": -2.96, "lower_mark_eV": -6.0, "upper_mark_eV": -1.5}, "S 3p": {"electrons_per_atom": 4.8, "centre_eV": -4.19, "lower_mark_eV": -6.5, "upper_mark_eV": -2.1}}, "states_at_the_fermi_level_per_eV_per_atom": 0.11, "mean_states_per_eV_per_atom_in_ranges_from_the_fermi_level": {"−1.5 to 0 eV": 0.2, "−0.3 to 0 eV": 0.092, "0 to 0.3 eV": 0.24, "0 to 1.5 eV": 0.41}, "shares_at_the_fermi_level_percent": {"Cr 3d": 41, "S 3p": 25, "In 5s": 14, "In 5p": 6, "Mn 3d": 2, "the rest": 11}, "states_at_the_fermi_level_per_eV_per_atom_of_its_element": {"Mn 3d": 0.029, "In 5s": 0.082, "In 5p": 0.034, "Cr 3d": 0.24, "S 3p": 0.049}}, "structure": {"cell": {"a": 6.303, "b": 10.902, "c": 6.582, "beta": 108.51}, "sites": [["Mn", "2a", 0, 0, 0], ["In", "4h", 0, 0.1669, 0.5], ["Cr", "4g", 0, 0.3343, 0], ["S", "4i", 0.2627, 0, 0.7805], ["S", "8j", 0.2384, 0.1754, 0.2192]], "relaxed_in": "r²SCAN", "starting_structure": "a calculated one from the Alexandria database"}, "ground_state": {"method": "r²SCAN", "program": "our DFT code", "energy_above_hull_meV_per_atom": 120, "magnetic_order": "antiferromagnetic"}, "notes_on_the_results": {"notes": ["Part of In 5p lies far down, among the s bands, which pull its lower mark down to −14.4 eV, and can pull its centre too, which comes out at −8.07 eV, so neither is given as a value.", "Within 1.5 eV of the Fermi level the density of states, per eV and atom and averaged over about 0.1 eV, is highest (0.64) at +0.55 eV. Within 1.5 eV of the Fermi level it is lowest (0.072) at −0.10 eV.", "The remaining notes are on the crystal's structure and ground state.", "In its magnetic order, a distortion strains the crystal by up to 0.2% and shifts atoms by up to 0.02 Å, which is averaged out in the structure that is given."]}, "run_times": {"this_property": ["Our DFT code, r²SCAN single point with density of states (22 atoms, 120 k-points, 693-point k-mesh for the density of states, spin-polarised): 3.0 min on 16 vCPUs (AMD EPYC)."]}}